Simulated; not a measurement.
{"formula": "Nb3NiSi3", "space_group": "C2/m", "property": "electric field gradients and quadrupole couplings", "method": {"name": "r²SCAN", "program": "our DFT code", "known_error": "In our tests on 74 crystals, 83 quadrupole couplings of various elements lay typically 10% from the measured ones, and within 25% four times in five, though small ones can be far off."}, "notes": ["The gradients are for atoms at rest. Vzz is the tensor's principal value of largest size. A coupling is the size of eQVzz/h, for the isotope's tabulated quadrupole moment Q (Stone, IAEA, INDC(NDS)-0833, 2021). A site's number counts its element's sites in the structure's order.", "The gradient at Ni is less sure than the known error says. In our repeats of gradients over 0.3 × 10²¹ V/m² that passed our other checks, our DFT code's and VASP's sizes differed by over a quarter at 17 of 48 sites of Ni and 12 of 44 of Ir, against 4% of all others."], "caution": "Some of these results are doubtful; see the notes after them.", "values": {"sites": {"Nb1": {"Vzz_1e21_V_per_m2": -3.11, "asymmetry": 0.19, "Vzz_axis": "at 55° to its shortest bond (to Si)", "isotope": "93Nb", "quadrupole_coupling_size_MHz": 24.0, "highest_NQR_line_MHz": 3.99}, "Nb2": {"Vzz_1e21_V_per_m2": -2.33, "asymmetry": 0.04, "Vzz_axis": "along a (towards a neighbouring Si)", "isotope": "93Nb", "quadrupole_coupling_size_MHz": 18.0, "highest_NQR_line_MHz": 3.0}, "Nb3": {"Vzz_1e21_V_per_m2": -2.08, "asymmetry": 0.34, "Vzz_axis": "at 57° to its shortest bond (to Si)", "isotope": "93Nb", "quadrupole_coupling_size_MHz": 16.1, "highest_NQR_line_MHz": 2.66}, "Ni": {"Vzz_1e21_V_per_m2": 3.01, "asymmetry": 0.22, "isotope": "61Ni", "quadrupole_coupling_size_MHz": 11.8, "highest_NQR_line_MHz": 5.94}, "Si1": {"Vzz_1e21_V_per_m2": 2.89, "asymmetry": 0.53}, "Si2": {"Vzz_1e21_V_per_m2": -1.21, "asymmetry": 0.76}, "Si3": {"Vzz_1e21_V_per_m2": 1.83, "asymmetry": 0.42}}}, "structure": {"cell": {"a": 9.554, "b": 3.642, "c": 12.456, "beta": 110.24}, "sites": [["Nb", "4i", 0.0094, 0, 0.3756], ["Nb", "4i", 0.1063, 0, 0.921], ["Nb", "4i", 0.2487, 0, 0.2259], ["Ni", "4i", 0.2679, 0, 0.6045], ["Si", "4i", 0.364, 0, 0.4581], ["Si", "4i", 0.3823, 0, 0.9242], ["Si", "4i", 0.467, 0, 0.7661]], "relaxed_in": "r²SCAN", "starting_structure": "a calculated one from the Alexandria database"}, "ground_state": {"method": "r²SCAN", "program": "our DFT code", "energy_above_hull_meV_per_atom": 42, "magnetic_order": "none"}, "notes_on_the_results": {"notes": ["By Löwdin's projections, Nb1's d orbitals hold 4.48 electrons, and dxy + dx²−y² − (dxz + dyz)/2 − dz² is −0.04, with z along the axis of Vzz; Nb2's d orbitals hold 4.50 electrons, and dxy + dx²−y² − (dxz + dyz)/2 − dz² is −0.03, with z along the axis of Vzz; Nb3's d orbitals hold 4.45 electrons, and dxy + dx²−y² − (dxz + dyz)/2 − dz² is −0.05, with z along the axis of Vzz. These counts move charge from anions to cations, so they compare only between sites with like neighbours, and to about 0.03 electron. A positive imbalance makes Vzz more positive, but uneven p orbitals, which aren't counted, often outweigh it.", "At Ni, Si1, Si2 and Si3, a coarser mesh of k-points may change the gradient by up to a quarter, or by 0.04 × 10²¹ V/m² where it is small."]}, "run_times": {"this_property": ["Our DFT code, r²SCAN single point with electric field gradients, 2 runs (14 atoms): 16 s (432 k-points) and 30 s (972 k-points) on 16 vCPUs (AMD EPYC).", "Our DFT code, r²SCAN single point (14 atoms, 432 k-points): 20 s on 16 vCPUs (AMD EPYC).", "Together these used 18 vCPU-minutes."]}}